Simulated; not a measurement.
{"material": "perovskite BaSnO₃, stress-free", "wanted": "its permittivity, soft modes and gap, as a capacitor's dielectric", "series": ["perovskite ASnO₃, stress-free: A changes", "perovskite BaMO₃, stress-free: M changes"], "method": "Plane-wave PAW DFT in VASP 6.6.1 (a patched build, r10), at 0 K and without spin, in a neutral periodic cell, Ba₄Sn₄O₁₂. It has a cutoff of 600 eV, mostly the GW potentials, a correction for Pulay stress, and 16 k-points, moved a quarter of a step off Γ. The learned potential PET-MAD searched for distortions from 34 shaken starts, and PBEsol relaxed its lowest minimum. Each functional relaxed the atoms and the lattice itself, and went on downhill wherever a vibration at Γ was unstable, alone or with a strain, whose stiffness was taken from the learned potential. So only distortions with this cell's period were tried. Force constants are by central differences: along all 57 directions in PBEsol, and along the soft and polar ones (10 in r²SCAN+rVV10 and 12 in the LDA) in the others, with PBEsol's between the rest. Optical permittivities and Born charges are by perturbation theory, which VASP doesn't have for meta-GGAs. So each permittivity that is labelled r²SCAN+rVV10 has that functional's structure and forces, but PBEsol's optical part and Born charges on that structure. For fields of 1 MV/cm, the atoms are relaxed at fixed strain under the field's forces on their zero-field Born charges, with the symmetry that the field leaves. Gaps are on a finer mesh through Γ. A hybrid's is for the r²SCAN+rVV10 structure, as PBEsol's gap there plus the hybrid's change from it on a coarse mesh. The dielectric-dependent hybrid is PBE0 with its share of exact exchange set to 1 over PBEsol's mean optical permittivity there. G₀W₀'s gap is likewise PBEsol's plus its change, from PBEsol's orbitals in the primitive cell, with full-frequency screening and the basis extrapolated from cutoffs of 250 and 400 eV. ", "definitions": "Permittivities are relative and at fixed strain, for one domain with classical ions at 0 K, and have no part from moving walls, hopping defects or carriers. a, b and c are the conventional axes of the ideal perovskite structure, as this cell deforms them. Where it shears them, values along a, b and c are along the three perpendicular directions that lie nearest to them. A mean is a third of the trace. A numerical range is for every force constant being 0.1 eV/Å² stiffer or softer, and a permittivity is given as over a value where a direction that carries a dipole is too flat to resolve. The permittivity between two fields is the change in electric displacement over the change in field, each applied to the relaxed cell. An axis's soft mode is the lowest transverse vibration that gives at least a tenth of the ions' permittivity along it, or else the one that gives most. Where several give about a tenth, a slight change in the forces can change which that is. A negative frequency is an imaginary one. A polar distortion is one that allows a polarisation which the ions on their ideal sites wouldn't, and may be only a dopant's off-centring. Shifts are from the nearest ideal sites, less the anions' mean shift. Their polarisation has no part from the electrons, and includes that of the atoms that move around a dopant or vacancy, which isn't ferroelectricity. Space groups hold within 0.012 Å, and coordinations are Hoppe's effective ones. A cell's framework is the bonds of the cations on Sn's sites, up to 1.3 times each one's mean length. The cell counts as its phase while it keeps most of the ideal framework's bonds, gains few others, and keeps roughly its shape, so it may be tilted, distorted, or rebuilt around a dopant.", "known_errors": ["Against measurements, where the first method is judged by marks that were set beforehand. In these checks alone, a cell with any polar distortion counts as having a 1/ε of 0, since none of the measured crystals is ferroelectric.", "1/ε of zirconates, hafnates, scandates and like perovskites at room temperature, in r²SCAN+rVV10, PBEsol and the LDA: 22 values are off by a mean 10%, 13% and 11%, or with signs −2.5%, −8% and −2.3% (mark 20%). That passes.", "1/ε between undoped oxides or their axes, in r²SCAN+rVV10, PBEsol and the LDA: 20 changes are off by 23%, 24% and 26% of their mean size (mark 50%); the sign is right in 20, 20 and 20 of 20 (mark 80%). That passes. Scored again afterwards, with each polar cell's own permittivity: 20 changes are off by 24%, 26% and 26% of their mean size; the sign is right in 20, 19 and 20 of 20.", "The permittivity in a field has no check against measurements for such oxides.", "Undoped oxides' soft modes at room temperature, in r²SCAN+rVV10, PBEsol and the LDA: 11 values are off by a mean 17%, 27% and 15%, or with signs −14%, −27% and −9% (mark 15%). That misses.", "Undoped oxides' lattice constants at room temperature, in r²SCAN+rVV10, PBEsol and the LDA: 12 values are off by a mean 0.2%, 0.3% and 1.2%, or with signs −0.2%, −0.3% and −1.2% (mark 0.5%). That passes.", "Undoped oxides' optical permittivity, which for the first method is PBEsol's on its structure, in r²SCAN+rVV10, PBEsol and the LDA: 7 values are off by a mean 15%, 16% and 15%, or with signs 15%, 16% and 15% (mark 10%). That misses.", "Undoped oxides' gaps, mostly optical ones, in HSE06, the dielectric-dependent hybrid, r²SCAN+rVV10, PBEsol and the LDA: 18 values are off by a mean 8%, 6%, 29%, 42% and 40%, or with signs −2.6%, 3.0%, −29%, −42% and −40% (mark 10%); 11 changes are off by 38%, 20%, 38%, 48% and 43% of their mean size (mark 50%); the sign is right in 10, 11, 10, 9 and 10 of 11 (mark 80%). That passes.", "A ferroelectric cell's permittivity is that of one frozen domain. So a dopant or strain that makes it more polar can lower it here, and yet raise it at room temperature, by bringing the Curie point nearer. No such permittivity has a check against measurements.", "A finer k-mesh moved a soft mode's force constant by up to 0.1 eV/Å² in rutile, anatase and SrTiO₃, which is about 3% of a permittivity of 100, and 30% of one of 1,000. Equivalent axes can differ by as much. Four cases were repeated whole on finer meshes, which moved their gaps by under 1%.", "In the first 63 repeats in Quantum ESPRESSO, with other potentials, PBEsol's 1/ε differed by a median 3%. Soft crystals differed more: KTaO₃'s permittivity was about 330 here and 2,500 there, and BaO's 109 and 75.", "The learned potential slightly favours polar forms. Of the first 135 cells that were searched again from another seed, two ended lower, by 1 and 4 meV per formula unit. "], "doubts": ["Some of these results are doubtful; see the notes after them."], "static_permittivity_along_a_b_c": {"r²SCAN+rVV10": [18.3, 18.3, 18.3], "PBEsol": [21.5, 21.5, 21.2], "LDA": [20.4, 20.4, 20.3]}, "mean_static_permittivity": {"r²SCAN+rVV10": 18.3, "PBEsol": 21.4, "LDA": 20.3}, "optical_permittivity_along_a_b_c": {"PBEsol on the r²SCAN+rVV10 structure": [4.95, 4.95, 4.95], "PBEsol": [4.99, 4.99, 4.98], "LDA": [4.78, 4.78, 4.78]}, "along b (the most polarisable axis in PBEsol)": {"static_permittivity's_numerical_range": {"r²SCAN+rVV10": [18.1, 18.6], "PBEsol": [21.1, 21.9], "LDA": [20.0, 20.7]}, "permittivity_between_fields_of_±1_MV_per_cm": {"r²SCAN+rVV10": 18.3, "PBEsol": 21.4, "LDA": 20.4}, "polarisation_gained_in_each_field_uC_per_cm2": {"r²SCAN+rVV10": [1.54, 1.54], "PBEsol": [1.81, 1.81], "LDA": [1.72, 1.72]}, "energy_stored_in_each_field_J_per_cm3": {"r²SCAN+rVV10": [0.77, 0.77], "PBEsol": [0.9, 0.9], "LDA": [0.86, 0.86]}}, "soft_mode_along_a_b_c_per_cm": {"r²SCAN+rVV10": [135, 135, 135], "PBEsol": [124, 124, 127], "LDA": [130, 130, 131]}, "its_share_of_the_ions'_permittivity": {"r²SCAN+rVV10": [0.33, 0.33, 0.33], "PBEsol": [0.38, 0.38, 0.36], "LDA": [0.37, 0.37, 0.36]}, "the_cell's_lowest_and_highest_optical_vibration_per_cm": {"PBEsol": [20, 734]}, "gap_eV": {"r²SCAN+rVV10": 1.62, "PBEsol": 0.97, "LDA": 1.22, "HSE06": 2.63, "dielectric-dependent hybrid": 2.9, "G₀W₀": 2.7}, "dielectric-dependent_hybrid's_share_of_exact_exchange": 0.202, "space_group": {"r²SCAN+rVV10": "Pm-3m", "PBEsol": "I4/mcm", "LDA": "I4/mcm"}, "a_b_c_A": {"r²SCAN+rVV10": [4.121, 4.121, 4.121], "PBEsol": [4.119, 4.119, 4.13], "LDA": [4.083, 4.083, 4.089]}, "angles_deg": {"r²SCAN+rVV10": [90.0, 90.0, 90.0], "PBEsol": [90.0, 90.0, 90.0], "LDA": [90.0, 90.0, 90.0]}, "volume_per_formula_unit_A3": {"r²SCAN+rVV10": 69.98, "PBEsol": 70.06, "LDA": 68.18}, "mean_polar_shift_of_Sn_along_a_b_c_A": {"r²SCAN+rVV10": [0.0, 0.0, 0.0], "PBEsol": [0.0, 0.0, 0.0], "LDA": [0.0, 0.0, 0.0]}, "mean_angle_at_the_anions_that_join_octahedra_deg": {"r²SCAN+rVV10": 180.0, "PBEsol": 175.4, "LDA": 176.6}, "saddles_that_it_left": {"PBEsol": ["Pm-3m, with a vibration of 50i per cm, for a gain of 1.12 meV per formula unit"]}, "what_explains_them_in_r²SCAN+rVV10": {"by_element": {"Ba": {"mean_bond_A": 2.914, "shortest_bond_A": 2.914, "coordination": 12.0, "largest_shift_A": 0.0, "mean_PBEsol_born_charge_along_a_b_c_e": [2.77, 2.77, 2.77]}, "Sn": {"mean_bond_A": 2.06, "shortest_bond_A": 2.06, "coordination": 6.0, "largest_shift_A": 0.0, "mean_PBEsol_born_charge_along_a_b_c_e": [4.44, 4.44, 4.44]}, "O": {"largest_shift_A": 0.0, "mean_PBEsol_born_charge_along_a_b_c_e": [-2.4, -2.4, -2.4]}}, "framework's_bonds": {"ideal": 24, "lost": 0, "new": 0}, "valence_edge": {"over_the_mean_potential_at_the_oxygen_cores_eV": 121.89, "elements'_shares": {"O": 0.99}}, "conduction_edge": {"over_the_mean_potential_at_the_oxygen_cores_eV": 123.51, "elements'_shares": {"Sn": 0.7, "O": 0.29}}}, "second_code": {"method": "PBEsol in Quantum ESPRESSO 7.5, with PseudoDojo's norm-conserving potentials at 100 Ry, on VASP's PBEsol structure and k-points. It has its own optical permittivity, Born charges and forces, with the ions free only along VASP's responses to fields. A negative inverse means that this structure is unstable there.", "1000_over_each_principal_static_permittivity": {"VASP": [46.6, 46.6, 47.1], "Quantum ESPRESSO": [48.0, 48.0, 48.6]}, "mean_optical_permittivity": {"VASP": 4.99, "Quantum ESPRESSO": 5.0}, "its_pressure_less_VASP's_GPa": 1.1}, "wholly_in_r²SCAN+rVV10": {"no_result": "The runs in finite fields, for r²SCAN+rVV10's own optical permittivity and Born charges, hadn't converged, since those charges were far from adding up to zero."}, "a_further_search": "A search three times as long as the first, from another seed, ended no more than 0.5 meV per formula unit lower in PBEsol.", "r²SCAN+rVV10_structure": {"cell_A": [[4.121, 4.121, 0.0], [4.121, -4.121, 0.0], [0.0, 0.0, -8.242]], "fractional_positions": {"Ba": "0.0000 0.0000 0.5000; 0.0000 0.0000 0.0000; 0.5000 0.5000 0.5000; 0.5000 0.5000 0.0000", "Sn": "0.0000 0.5000 0.7500; 0.0000 0.5000 0.2500; 0.5000 0.0000 0.7500; 0.5000 0.0000 0.2500", "O": "0.0000 0.5000 0.5000; 0.0000 0.5000 0.0000; 0.2500 0.2500 0.7500; 0.5000 0.0000 0.5000; 0.2500 0.2500 0.2500; 0.5000 0.0000 0.0000; 0.2500 0.7500 0.7500; 0.2500 0.7500 0.2500; 0.7500 0.2500 0.7500; 0.7500 0.7500 0.7500; 0.7500 0.2500 0.2500; 0.7500 0.7500 0.2500"}}, "notes_on_the_results": {"doubts": ["In PBEsol and the LDA a vibration is so flat that the space group, and the directions of any tilts or polarisation, aren't settled.", "In PBEsol the gap is under 1 eV, where a functional's error in it weighs heavily on the permittivity."]}, "run_times": ["a search with the learned potential PET-MAD, 5 runs (10 to 20 atoms): 31 to 113 s each on 16 vCPUs (AMD EPYC, Intel Xeon).", "PBEsol permittivity and Born charges by perturbation theory in Quantum ESPRESSO (20 atoms): 1,037 s on 16 vCPUs (AMD EPYC).", "PBEsol forces on displaced atoms in Quantum ESPRESSO, 3 runs (20 atoms): 160 to 280 s each on 16 vCPUs (AMD EPYC)."]}